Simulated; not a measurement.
{"formula": "C8H5NiS5", "space_group": "P2_1", "property": "refractive index and optical absorption", "method": {"name": "r²SCAN+rVV10 by independent particles, moved to HSE06's gap, without excitons, local fields, phonons or spin–orbit coupling", "program": "dft", "known_error": "We have no test on magnets, and in our tests on 54 other crystals with direct gaps over 1.2 eV, it missed the refractive index measured below the gap by 3% on average."}, "notes": ["HSE06 can open a false gap in a magnetic chalcogenide, pnictide or intermetallic compound of V, Cr, Fe, Co or Ni that is really a metal, or make a real gap far too wide: in one of our tests three times the measured one.", "The onsets share the error of HSE06's gap. In our tests on 44 magnetic insulators of 3d metals, HSE06 missed the measured gap, mostly an edge of absorption, by 0.7 eV on average, and was usually too wide.", "The remaining notes are on the crystal's structure and ground state.", "Without a U, the gap in r²SCAN+rVV10 of a compound with moments on an open d shell can be several times too narrow.", "r²SCAN+rVV10 can choose the wrong magnetic order, or give one to a crystal that really has none."], "caution": "Some of these results are doubtful; see the notes after them.", "values": {"refractive_index_at_long_wavelengths": 2.36, "electronic_permittivity": 5.8, "refractive_index_at_589_nm": 2.95, "refractive_index_at_589_nm_by_polarisation": {"along b": 1.84, "at 12° from a": 2.02, "at 21° from c": 4.98}, "birefringence_at_long_wavelengths": 1.103, "birefringence_at_589_nm": 3.134, "abbe_number": null, "onset_of_direct_absorption_at_1_per_μm_eV": 1.39, "onset_above_band_gap_eV": 0.03, "onset_of_direct_absorption_at_10_per_μm_eV": 1.42, "direct_absorption_at_589_nm_per_μm": 25, "efficiency_of_an_ideal_solar_cell_0.5_μm_thick_by_direct_absorption_percent": 27.6}, "structure": {"cell": {"a": 5.772, "b": 7.848, "c": 11.663, "beta": 99.62}, "sites": [["Ni", "2a", 0.0265, -0.0033, 0.2712], ["C", "2a", 0.0634, 0.3301, 0.872], ["C", "2a", -0.0312, 0.1227, 0.1113], ["C", "2a", 0.0845, 0.9617, 0.1005], ["C", "2a", 0.1568, 0.9675, 0.5293], ["C", "2a", 0.2506, 0.5895, 0.8557], ["C", "2a", 0.2656, 0.4095, 0.8394], ["C", "2a", 0.3501, 0.0452, 0.4978], ["C", "2a", 0.4476, 0.0132, 0.7229], ["H", "2a", 0.023, 0.1957, 0.8682], ["H", "2a", 0.0424, 0.2466, 0.0988], ["H", "2a", 0.255, 0.946, 0.0752], ["H", "2a", 0.3784, 0.6833, 0.8398], ["H", "2a", 0.4075, 0.3435, 0.8086], ["S", "2a", 0.0827, 0.4159, 0.5726], ["S", "2a", 0.1684, 0.9337, 0.6769], ["S", "2a", 0.3543, 0.0967, 0.3551], ["S", "2a", 0.4235, 0.5937, 0.3895], ["S", "2a", 0.4215, 0.5084, 0.139]], "relaxed_in": "r²SCAN+rVV10", "starting_structure": "a measured one from the Crystallography Open Database"}, "ground_state": {"method": "r²SCAN+rVV10", "program": "dft", "energy_above_hull_meV_per_atom": 272, "magnetic_order": "antiferromagnetic"}, "notes_on_the_results": {"notes": ["Every transition is moved up by 0.79 eV, which makes the least direct gap 1.39 eV, as in HSE06. The band gap in HSE06 is 1.36 eV, and without phonons nothing is absorbed between the two.", "The transition across r²SCAN+rVV10's least direct gap is weak: its Kane energy 2|p|²/m is 0.02 eV, as a mean over polarisations. The first transition at that point whose mean Kane energy is 1 eV or more lies 2.82 eV higher. But absorption is strong just above that gap, so the transition across the least direct gap doesn't describe the edge.", "The polarisations' onsets lie close together: their spread, from where one reaches 1 per μm to where all do, is 0.01 eV.", "Up to 8 eV, the mean ε₂, smoothed by 0.1 eV, has 7 peaks, of which the lowest in energy and the most prominent are 4.4 at 1.5 eV, 6.3 at 2.1 eV, 4.2 at 4.2 eV and 3.4 at 5.4 eV.", "Light of 589 nm lies above the direct gap, so the index there is the real part of a complex one, which we haven't tested and which can change fast with the wavelength. The mean index doesn't rise from 656 nm to 486, where it is 2.66 and 2.38, so it has no Abbe number.", "The mean indices, the absorption, its onsets and the efficiency are from n and k averaged over the three principal polarisations, whose permittivities are the eigenvalues of the complex tensor. The electronic permittivity is the mean of those eigenvalues in the static limit, and so needn't be the mean index squared. At 589 nm the three polarisations have indices of 1.84, 2.03 and 4.98, and coefficients 4πk/λ of 2.4, 2.6 and 69 per μm. Where the polarisations differ much, a real film or powder can be far from their mean, depending on its grains' size and orientation.", "Sunlight (AM1.5G) offers 34.5 mA/cm² above the band gap of 1.36 eV, of which a film 500 nm thick on a mirror, with no reflection at its front, absorbs 28.4. With only the radiative loss of a perfect absorber with that gap, a film's efficiency would be 27.6%. That is as uncertain as the absorption near the edge.", "At photon energies where a polarisation has a negative ε₁ and an ε₂ under 0.05, it reflects light and hardly absorbs it, so its k counts as zero in the absorption, the onsets and the efficiency.", "The shift exceeds the gap that it corrects, so the strength of the absorption near the edge is uncertain. Where that absorption is strong, the index is uncertain too, even at long wavelengths. In a magnet one shift for all transitions is crude, and those within an ion's own shell, which colour many such crystals, are missing."]}, "run_times": {"this_property": ["HSE06 single point with band energies (76 atoms, 9 k-points, bands at 9 k-points, spin-polarised): 2.1 min on 32 vCPUs (AMD EPYC).", "r²SCAN+rVV10 single point with independent-particle optics (76 atoms, 48 k-points, 24-point k-mesh for the optics, 413 bands, k·p interpolation between the k-points, spin-polarised): 4.0 min on 16 vCPUs (AMD EPYC).", "r²SCAN+rVV10 single point with independent-particle optics (76 atoms, 48 k-points, 1 k-point for the optics, 116 empty bands, spin-polarised): 3.7 min on 16 vCPUs (AMD EPYC).", "Together these used 3.2 vCPU-hours."]}}